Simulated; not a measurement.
{"conductor": "Ag (fcc)", "space_group": "Fm-3m (225)", "shape": "a free-standing (111) film", "atoms_in_the_bare_cut's_repeat": "Ag3", "cover_on_the_upper_face": "N", "nominal_thickness_nm_at_r²SCAN's_lattice": 0.71, "series": ["The (111) films of Ag (fcc), with N on the upper face", "Covers on the 0.71 nm (111) film of Ag (fcc)"], "about": "The ballistic conductance counts the channels that are open along the current, with the atoms at rest. It's the most that this perfect periodic structure could pass, with ideal contacts, and isn't a resistivity: a real line conducts far less once it's longer than a mean free path, and roughness can scatter its surface's states most.", "method": "Plane-wave PAW DFT in VASP, in r²SCAN, PBEsol and RPBE, at 450 eV, with the datasets N and Ag, about 13 Å of vacuum and no dipole correction. The structure is r²SCAN's, and in PBEsol and RPBE it's scaled evenly to that method's own bulk volume, without being relaxed again. The self-consistent run, which gives the work function, has a Gaussian smearing of 0.06 eV, and k-points that span 96 Å or more. In its fixed potential we took the bands and their slopes at 396 k-points in r²SCAN, on a mesh that is 2 times as fine near the Fermi level. Our own script then continued each level linearly across its cell of that mesh, found the chemical potential at 300 K, and averaged the number of open channels over the electrons' energies. The bulk's values are calculated likewise, along the same direction. The nominal thickness is that of a layer that holds the conductor's atoms at the bulk's mean volume for an atom. The adsorption energy is over the bare film and half of a molecule of N2, at 0 K and with no zero-point energy, so a negative one binds. 1 fΩ m² is 10⁻¹⁵ Ω m², and one quantum is 77.5 µS.", "structure_found_by": "It's a flat cut through the crystal. It keeps r²SCAN's bulk lattice along its plane, in the shortest repeat. PBEsol relaxed all its atoms, both as cut and from a shaken start with no symmetry. The shaken one ended no lower, to within 4 meV, so r²SCAN then relaxed the other. Longer repeats and other packings weren't searched, so it needn't be the lowest form, and a real film might reconstruct or break up. One N atom in each 2 of those repeats was then set on the upper face at 6 places in turn, and the whole film was shaken and relaxed in PBEsol. Those ended up to 0.12 eV apart, and r²SCAN relaxed the lowest, in any symmetry that it nearly had and that cost it no energy. It did the same for the next that was over 0.02 eV higher, and this is the lower of the two. Other coverages, other orders and starts beneath the face weren't tried. The cover has one atom in every 2 repeats of the bare film, or 6.9 per nm². It's perfectly ordered, so it changes the bands but scatters nothing. Its atoms lie 2.9 Å apart, in rows that are 5.0 Å apart and run at 60° to [10-1] and 30° to [1-21]. r²SCAN's relaxation has 0.1 eV of smearing, and k-points that span 40 Å or more. With those it also tried a start with parallel moments and one with mixed signs. The cell is 0.004 eV lower with moments, so it was relaxed again with them, and the other methods start from those. Each method's final run also started from larger moments, whose state is taken, with no further relaxation, if it's over 3 meV lower. Another magnetic order may be lower still.", "tests": "Our sums gave free electrons' exact conductance within 1% in one, two and three dimensions, but they can miscount at a node or a small gap, usually upwards, unless the mesh there is very fine. Several metals' bulk conductances are within about 1% of those that a second code, our DFT code, gave by another method, and CoSi's and CuAl2's within 3%. A finer mesh moved most tested bulks' by at most about 1%. In seven films, of Cu, Ru, Mo, NiAl, MoP, CoSi and NbAs, a cutoff of 600 eV, 5 Å more vacuum, denser k-points or a finer mesh for the bands moved r²SCAN's conductance by at most 1.1%, its excess energy by 0.4% and its work function by 0.03 eV (0.7%). ", "lab_check": "The conductance hasn't been checked against measurements. The work functions missed our check, on 24 clean faces of ten elements, in films of 1.5 nm or more, against Derry, Kern and Worth's recommended values (as arXiv:1902.07811 quotes them). On average r²SCAN's were 0.28 eV (5.9%) off, PBEsol's 0.20 eV (4.2%) and RPBE's 0.41 eV (8.7%), mostly too low, where our mark was 5%. Their changes between faces were 38 to 43% off, against a mark of 35%, though about 89% had the right sign.", "doubts": ["Some of these results are doubtful; see the notes after them."], "results": {"r²SCAN": {"ballistic_conductance_along": {"[10-1]": {"in_quanta_of_2e2_over_h_per_nm_of_width": 3.8, "per_area_of_the_cross_section_per_fOhm_m2": 0.414, "the_bulk's_per_fOhm_m2": 0.907, "over_the_bulk's": 0.457, "over_the_bare_film's": 0.434, "quanta_with_the_chemical_potential_shifted_by_eV": {"-0.2": 3.69, "-0.1": 3.73, "+0.1": 3.62, "+0.2": 3.47}, "percent_in_the_up_spin": 44, "conductivity_over_the_bulk's_if_all_states_had_one_lifetime": 0.259}, "[1-21]": {"in_quanta_of_2e2_over_h_per_nm_of_width": 4.07, "per_area_of_the_cross_section_per_fOhm_m2": 0.443, "the_bulk's_per_fOhm_m2": 0.868, "over_the_bulk's": 0.51, "over_the_bare_film's": 0.487, "quanta_with_the_chemical_potential_shifted_by_eV": {"-0.2": 4.59, "-0.1": 4.33, "+0.1": 3.65, "+0.2": 3.71}, "percent_in_the_up_spin": 39, "conductivity_over_the_bulk's_if_all_states_had_one_lifetime": 0.263}}, "density_of_states_at_the_chemical_potential_per_eV_and_atom_of_the_conductor": 0.31, "the_bulk's_density_of_states": 0.258, "mean_of_the_two_faces'_work_functions_eV": 5.27, "adsorption_energy_eV_per_atom": 3.23, "moments_in_the_atoms'_spheres_muB": {"least": 0.0, "most": 0.06, "sum": 0.07}}, "PBEsol": {"lengths_scaled_by": 0.9872, "ballistic_conductance_along": {"[10-1]": {"in_quanta_of_2e2_over_h_per_nm_of_width": 4.44, "per_area_of_the_cross_section_per_fOhm_m2": 0.49, "the_bulk's_per_fOhm_m2": 0.925, "over_the_bulk's": 0.53, "over_the_bare_film's": 0.504, "quanta_with_the_chemical_potential_shifted_by_eV": {"-0.2": 4.12, "-0.1": 4.56, "+0.1": 3.6, "+0.2": 3.41}, "conductivity_over_the_bulk's_if_all_states_had_one_lifetime": 0.279}, "[1-21]": {"in_quanta_of_2e2_over_h_per_nm_of_width": 4.94, "per_area_of_the_cross_section_per_fOhm_m2": 0.546, "the_bulk's_per_fOhm_m2": 0.886, "over_the_bulk's": 0.616, "over_the_bare_film's": 0.598, "quanta_with_the_chemical_potential_shifted_by_eV": {"-0.2": 5.22, "-0.1": 5.49, "+0.1": 3.45, "+0.2": 3.43}, "conductivity_over_the_bulk's_if_all_states_had_one_lifetime": 0.286}}, "density_of_states_at_the_chemical_potential_per_eV_and_atom_of_the_conductor": 0.423, "the_bulk's_density_of_states": 0.262, "mean_of_the_two_faces'_work_functions_eV": 5.33, "adsorption_energy_eV_per_atom": 2.96, "moments_in_the_atoms'_spheres_muB": "none"}, "RPBE": {"lengths_scaled_by": 1.0253, "ballistic_conductance_along": {"[10-1]": {"in_quanta_of_2e2_over_h_per_nm_of_width": 3.36, "per_area_of_the_cross_section_per_fOhm_m2": 0.357, "the_bulk's_per_fOhm_m2": 0.867, "over_the_bulk's": 0.412, "over_the_bare_film's": 0.395, "quanta_with_the_chemical_potential_shifted_by_eV": {"-0.2": 3.88, "-0.1": 3.75, "+0.1": 3.41, "+0.2": 3.52}, "conductivity_over_the_bulk's_if_all_states_had_one_lifetime": 0.233}, "[1-21]": {"in_quanta_of_2e2_over_h_per_nm_of_width": 3.54, "per_area_of_the_cross_section_per_fOhm_m2": 0.376, "the_bulk's_per_fOhm_m2": 0.829, "over_the_bulk's": 0.453, "over_the_bare_film's": 0.434, "quanta_with_the_chemical_potential_shifted_by_eV": {"-0.2": 4.93, "-0.1": 4.67, "+0.1": 3.32, "+0.2": 3.83}, "conductivity_over_the_bulk's_if_all_states_had_one_lifetime": 0.225}}, "density_of_states_at_the_chemical_potential_per_eV_and_atom_of_the_conductor": 0.365, "the_bulk's_density_of_states": 0.284, "mean_of_the_two_faces'_work_functions_eV": 5.06, "adsorption_energy_eV_per_atom": 3.42, "moments_in_the_atoms'_spheres_muB": "none"}}, "agreement_on_the_conductance_per_area": {"[10-1]": {"range_across_methods_as_percent_of_their_mean": 32, "it_is": "below the bulk's in every method"}, "[1-21]": {"range_across_methods_as_percent_of_their_mean": 37, "it_is": "below the bulk's in every method"}}, "inside_the_film": {"about": "In r²SCAN. The shares of the conductance along [10-1] weigh each state by its projections on the atoms' spheres, which favour d orbitals.", "layers": 3, "spacings_of_the_top_layers_in_the_bulk_and_here_A": [[2.37, 2.363], [2.37, 2.333]], "the_cover": {"atoms_per_nm2": 6.9, "height_over_the_conductor's_highest_atom_A": 1.06, "bonds_within_1.25_times_its_shortest_A": {"Ag": [2.03, 2.03, 2.07]}, "percent_of_the_conductance": 19.1}, "percent_of_the_conductance_by_layer_from_the_top": [["Ag2", 22.5], ["Ag2", 27.4], ["Ag2", 31.0]]}, "structure_in_r²SCAN": {"repeat_A": [[4.3541, 2.5138, 0.0], [-1.4514, 2.5138, 0.0]], "currents'_directions": {"[10-1]": [1.0, 0.0, 0.0], "[1-21]": [0.0, -1.0, 0.0]}, "atoms_A": [["Ag", 2.893, 1.774, 7.56], ["Ag", 1.448, 0.94, 9.878], ["Ag", 0.043, 0.129, 12.211], ["Ag", 4.358, 4.296, 7.531], ["Ag", 2.904, 3.456, 9.877], ["Ag", 1.34, 2.553, 12.271], ["N", 2.891, 1.773, 13.327]], "their_moments_muB": [0.0, 0.0, 0.02, 0.0, 0.0, 0.0, 0.1]}, "notes_on_the_results": {"doubts": ["It has moments in r²SCAN, unlike the bulk in these runs. r²SCAN tends to overestimate a metal's moments, so they may be too large or spurious.", "In r²SCAN the cover is unstable to its molecules at this coverage."]}, "run_times": ["r²SCAN relaxation of a bulk crystal, in VASP (1 atoms): 16 s on 16 vCPUs (Intel Xeon).", "r²SCAN bands of a bulk crystal, in VASP (1 atoms): 154 s on 16 vCPUs (AMD EPYC).", "PBEsol relaxation of a bulk crystal, in VASP, 2 runs (1 atoms): 5 to 8 s each on 16 vCPUs (Intel Xeon).", "PBEsol bands of a bulk crystal, in VASP (1 atoms): 69 s on 16 vCPUs (AMD EPYC).", "RPBE relaxation of a bulk crystal, in VASP, 2 runs (1 atoms): 6 to 12 s each on 16 vCPUs (Intel Xeon).", "RPBE bands of a bulk crystal, in VASP (1 atoms): 113 s on 16 vCPUs (Intel Xeon).", "PBEsol relaxation of a film, in VASP, 10 runs (3 to 7 atoms): 25 to 580 s each on 16 vCPUs (AMD EPYC, Intel Xeon).", "r²SCAN relaxation of a film, in VASP, 4 runs (3 to 7 atoms): 132 to 590 s each on 16 vCPUs (AMD EPYC, Intel Xeon).", "r²SCAN single point of a film, in VASP, 8 runs (3 to 7 atoms): 76 to 1,714 s each on 16 vCPUs (AMD EPYC, Intel Xeon).", "r²SCAN bands of a film, in VASP, 2 runs (3 to 7 atoms): 356 to 3,048 s each on 16 vCPUs (AMD EPYC).", "r²SCAN single point of a bulk crystal, in VASP (1 atoms): 225 s on 16 vCPUs (Intel Xeon).", "PBEsol bands of a film, in VASP, 2 runs (3 to 7 atoms): 85 to 1,444 s each on 16 vCPUs (AMD EPYC).", "PBEsol single point of a bulk crystal, in VASP (1 atoms): 108 s on 16 vCPUs (AMD EPYC).", "RPBE bands of a film, in VASP, 2 runs (3 to 7 atoms): 89 to 2,741 s each on 16 vCPUs (AMD EPYC).", "RPBE single point of a bulk crystal, in VASP (1 atoms): 124 s on 16 vCPUs (AMD EPYC).", "PBEsol relaxation of a film, in VASP, which ended unfinished (7 atoms): 929 s on 16 vCPUs (AMD EPYC).", "r²SCAN relaxation of a molecule, in VASP, 2 runs (2 atoms): 21 to 35 s each on 16 vCPUs (AMD EPYC).", "r²SCAN single point of a molecule, in VASP (2 atoms): 20 s on 16 vCPUs (AMD EPYC).", "PBEsol single point of a film, in VASP, 2 runs (3 to 7 atoms): 116 to 871 s each on 16 vCPUs (AMD EPYC, Intel Xeon).", "PBEsol relaxation of a molecule, in VASP, 2 runs (2 atoms): 8 to 25 s each on 16 vCPUs (AMD EPYC, Intel Xeon).", "PBEsol single point of a molecule, in VASP (2 atoms): 11 s on 16 vCPUs (AMD EPYC).", "RPBE single point of a film, in VASP, 2 runs (3 to 7 atoms): 88 to 498 s each on 16 vCPUs (AMD EPYC, Intel Xeon).", "RPBE relaxation of a molecule, in VASP, 2 runs (2 atoms): 7 to 18 s each on 16 vCPUs (AMD EPYC, Intel Xeon).", "RPBE single point of a molecule, in VASP (2 atoms): 19 s on 16 vCPUs (AMD EPYC)."]}